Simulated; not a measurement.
{"what": "The least recoil energy that knocks F off a surface, as in sputtering and in the ion step of plasma atomic layer etching", "surface": "Si(111), with one H on each top Si atom, then modified (added HF: 2 in the cell, or 1.7 per nm²)", "kick": "It's given to the F atom, along the outward normal.", "series": "Other records change the material, its ending, the modifier, its coverage, the kicked atoms or the angle.", "method": "Born–Oppenheimer molecular dynamics in plane-wave PAW DFT, with r²SCAN in VASP, a cutoff of 400 eV and no dipole correction. It has a shifted 2×2 mesh, Gaussian smearing of 0.08 eV, whose free energy it follows, and the PAW files F, H and Si.", "search": "The kicked atoms are given one common velocity, and the rest start still, at 0 K. Velocity Verlet moves them on VASP's forces, with no thermostat and a time step that keeps each move under about 0.1 Å. As bonds stretch, the electrons are solved again from spin-polarised starts, and a lower state is taken. A trial near the threshold then goes back to about where that state became the lower. The energy that it still gains is added to the outward motion of the kicked atoms and their ligands. A trial ends once the leading atom has turned back, or has come clear, with whatever it carries, by 2.5 Å more than the covalent radii's sum and at least 4 Å, or by 0.8 Å less once it's over the whole slab and pulled by under 0.2 eV/Å. One that does neither in 1.6 ps or 700 steps, or that nears the slab's next image, counts as not leaving. One that is clear counts as leaving if it has energy to spare. That is its kinetic energy along the normal, less the binding that remains and the numerical drift of the total energy, of which a hot molecule, or one with atoms that weren't kicked, is charged only its rise's share. The binding comes from the slab and the fragment calculated apart, each neutral and as it stands. Kicks are tried until one that takes it off and one that doesn't lie within 6%. That assumes that a stronger kick never does less, which can fail where the atom runs into others or can take them with it. Where that seemed likely, a weaker kick was tried too.", "limits": "This is one site and one direction, and counts only the first flight. What leaves is taken to be neutral, and the electrons stay in their lowest state that was found. Their total spin is free to change, which a real flight may be too quick for, and would then cost more. There are no vibrations, which would spread the threshold, and no spin–orbit coupling, which would lower it for a heavy open-shell atom. It isn't the ion energy at which sputtering begins, since an ion passes on only part of its energy, and that has to be turned outwards.", "check_against_measurements": "Three thresholds in r²SCAN were checked against electron-beam damage. A threshold's largest part is the energy to free an atom, which was checked by 24 elements' cohesive energies, without zero-point or spin–orbit terms. In r²SCAN those are a mean of 0.36 eV (6%) off, and the differences between elements 0.51 eV (25%), of which 94% have the right sign. The three thresholds meet the marks that were set beforehand, but those differences miss theirs, of 20%, so a comparison between elemental solids is rough. Its bonds to other elements weren't checked.", "slab": "F₂H₂₀Si₅₄, over 115 Å². The slab was cut from the bulk crystal, with 3 bilayers and an H-capped back. The lowest bilayer and its H are held. The modified layer is the lowest, in r²SCAN+rVV10 in our DFT code, of those that learned potentials proposed after 3,747 trial structures. A plasma leaves a layer that is less ordered, and often thicker. Its lattice is r²SCAN+rVV10's, from our DFT code. Its free atoms were relaxed in r²SCAN in VASP, to a largest force of 0.02 eV/Å.", "threshold_in_r²SCAN": {"eV": 4.26, "between_eV": [4.188, 4.324], "found": "as the middle of those two kicks, to within 1.6%", "the_F_leaves_just_above_it_as": "F₂(SiH)"}, "the_kicked_atoms": {"about": "In r²SCAN, before the kick. Bonds are judged by distance, up to 1.25 times the covalent radii's sum, but none is counted between a compound's cations, and only one for an H on a non-metal. Bader's charges scatter by about 0.1 e between like atoms, and divide a bond between the host's own atoms unreliably.", "kicked_mass_Da": 19.0, "depth_of_the_F_under_the_highest_atom_Å": 0.1, "bonds_to_the_rest_Å": {"F–Si": [1.6]}, "Bader_charges_e": {"the_kicked_F": -0.85, "mean_of_the_atoms_that_hold_it": {"Si": 2.07}}, "the_slab's_gap_on_these_k_points_eV": 1.53}, "frozen_removal_energy": {"about": "The energy to take the kicked atoms far away with every atom frozen, theirs and the slab's, as single points on the r²SCAN structure. The slab and the free atoms are each neutral, and each the lowest that a few starting spins led to. The other methods start from r²SCAN's electronic states, and only rVV10 has long-range dispersion. Nothing relaxes, so it's more than a desorption energy.", "eV": {"r²SCAN": 6.57, "r²SCAN+rVV10": 6.61, "PBEsol": 6.9, "RPBE": 6.29, "HSE06": 6.44}, "the_methods": "agree that it costs energy", "spread_eV": 0.61, "spread_%_of_r²SCAN's": 9.3, "moments_in_r²SCAN_μB": {"free F": 1, "the slab that is left": 1.0}}, "trials_in_r²SCAN": [{"kick_eV": 3.244, "outcome": "the F turned back", "after_fs": 108, "steps_calculated": 72, "highest_rise_Å": 1.93, "drift_of_the_total_energy_%_of_the_kick": 2.7}, {"kick_eV": 3.686, "outcome": "the F turned back", "after_fs": 114, "steps_calculated": 76, "highest_rise_Å": 2.08, "drift_of_the_total_energy_%_of_the_kick": 2.9}, {"kick_eV": 3.929, "outcome": "the F turned back", "after_fs": 117, "steps_calculated": 78, "highest_rise_Å": 2.19, "drift_of_the_total_energy_%_of_the_kick": 3.0}, {"kick_eV": 4.056, "outcome": "the F turned back", "after_fs": 118, "steps_calculated": 79, "highest_rise_Å": 2.26, "gained_by_changes_of_spin_state_eV": 0.01, "drift_of_the_total_energy_%_of_the_kick": 2.7}, {"kick_eV": 4.188, "outcome": "the F turned back", "after_fs": 122, "steps_calculated": 82, "highest_rise_Å": 2.35, "gained_by_changes_of_spin_state_eV": 0.01, "drift_of_the_total_energy_%_of_the_kick": 2.7}, {"kick_eV": 4.324, "outcome": "F₂(SiH) leaves", "after_fs": 367, "steps_calculated": 245, "highest_rise_Å": 3.3, "kinetic_energy_along_the_normal_eV": 0.11, "binding_that_remains_eV": 0.02, "spare_eV": 0.07, "gained_by_changes_of_spin_state_eV": 0.01, "drift_of_the_total_energy_%_of_the_kick": 4.3}, {"kick_eV": 4.464, "outcome": "F₂(SiH) leaves", "after_fs": 134, "steps_calculated": 90, "highest_rise_Å": 2.86, "kinetic_energy_along_the_normal_eV": 0.32, "binding_that_remains_eV": 0.09, "spare_eV": 0.19, "gained_by_changes_of_spin_state_eV": 0.02, "drift_of_the_total_energy_%_of_the_kick": 2.3}, {"kick_eV": 4.758, "outcome": "F₂(SiH) leaves", "after_fs": 122, "steps_calculated": 86, "highest_rise_Å": 2.89, "kinetic_energy_along_the_normal_eV": 0.56, "binding_that_remains_eV": 0.07, "spare_eV": 0.45, "gained_by_changes_of_spin_state_eV": 0.01, "drift_of_the_total_energy_%_of_the_kick": 2.2}, {"kick_eV": 5.406, "outcome": "F₂(SiH) leaves", "after_fs": 113, "steps_calculated": 85, "highest_rise_Å": 3.01, "kinetic_energy_along_the_normal_eV": 0.88, "binding_that_remains_eV": 0.04, "spare_eV": 0.8, "gained_by_changes_of_spin_state_eV": 0.01, "drift_of_the_total_energy_%_of_the_kick": 2.0}, {"kick_eV": 8.51, "outcome": "F₂(SiH) leaves", "after_fs": 87, "steps_calculated": 75, "highest_rise_Å": 3.08, "kinetic_energy_along_the_normal_eV": 1.37, "binding_that_remains_eV": 0.03, "spare_eV": 1.27, "gained_by_changes_of_spin_state_eV": 0.03, "drift_of_the_total_energy_%_of_the_kick": 1.8}, {"kick_eV": 9.499, "outcome": "F₂(SiH) leaves", "after_fs": 91, "steps_calculated": 68, "highest_rise_Å": 3.65, "drift_of_the_total_energy_%_of_the_kick": 1.0}], "the_slowest_flight_that_left": {"about": "In r²SCAN, after the kick of 4.324 eV. The rise, the kinetic energy and the pull are along the normal, for the centre of mass of the kicked atoms with any ligands that hung on them, less any that have broken away. Their moment is that within the PAW spheres, which hold only part of it.", "columns": ["fs", "rise_Å", "kinetic_energy_eV", "the_cell's_potential_energy_eV", "pull_back_eV_per_Å", "moment_μB"], "rows": [[8.28, 0.53, 3.56, 0.66, 2.64, 0.0], [17.27, 1.01, 2.01, 1.49, 3.73, 0.0], [35.27, 1.51, 0.16, 1.76, 1.44, 0.0], [56.27, 2.02, 0.85, 2.88, 2.9, 0.03], [101.27, 2.52, 0.29, 3.51, 2.89, 0.04], [218.27, 3.01, 0.07, 3.52, 1.04, 0.05]], "hardest_pull_eV_per_Å": 4.0, "at_a_rise_of_Å": 1.24, "as_F₂(SiH)_comes_clear": {"angle_from_the_normal_deg": 57, "kinetic_energy_of_its_sideways_motion_eV": 0.27, "kinetic_energy_of_its_rotation_and_vibration_eV": 0.57, "kinetic_energy_of_the_slab_eV": 0.2, "largest_move_of_an_atom_of_the_slab_Å": 0.26}}, "least_energy_of_a_particle_that_could_give_the_kick": {"about": "By the kinematics of one elastic head-on collision, from the r²SCAN threshold. They hold only for one direct hit from behind the atom, as by an electron that has crossed a thin foil, and aren't thresholds for a plasma's ions.", "an_ion_eV": {"He": 7.4, "Ne": 4.26, "Ar": 4.87, "Kr": 7.06, "Xe": 9.63}, "an_electron_keV": 35.6}, "tests_of_the_method": {"The frozen removal energy in r²SCAN on a Γ-centred 3×3 mesh": {"eV": 6.57, "difference_eV": 0.0, "difference_%": 0.0}}, "structure": {"about": "In Å, with atoms counted from 0.", "cell": [[11.531, 0.0, 0.0], [-5.766, 9.986, 0.0], [0.0, 0.0, 25.5]], "symbols": ["Si", "Si", "Si", "Si", "Si", "Si", "Si", "Si", "Si", "Si", "Si", "Si", "Si", "Si", "Si", "Si", "Si", "Si", "H", "H", "H", "H", "H", "H", "H", "H", "H", "Si", "Si", "Si", "Si", "Si", "Si", "Si", "Si", "Si", "Si", "Si", "Si", "Si", "Si", "Si", "Si", "Si", "Si", "Si", "Si", "Si", "Si", "Si", "Si", "Si", "Si", "Si", "Si", "Si", "Si", "Si", "Si", "Si", "Si", "Si", "Si", "F", "H", "H", "H", "H", "H", "H", "F", "H", "H", "H", "H", "H"], "positions": [[1.922, 7.767, 3.496], [5.766, 1.11, 3.496], [3.844, 4.438, 3.496], [5.766, 7.767, 3.496], [9.609, 1.11, 3.496], [7.687, 4.438, 3.496], [-1.922, 7.767, 3.496], [1.922, 1.11, 3.496], [0.0, 4.438, 3.496], [0.0, 6.658, 4.28], [3.844, 0.0, 4.28], [1.922, 3.329, 4.28], [3.844, 6.658, 4.28], [7.687, 0.0, 4.28], [5.766, 3.329, 4.28], [-3.844, 6.658, 4.28], [0.0, 0.0, 4.28], [-1.922, 3.329, 4.28], [1.922, 7.767, 2.0], [5.766, 1.11, 2.0], [3.844, 4.438, 2.0], [5.766, 7.767, 2.0], [9.609, 1.11, 2.0], [7.687, 4.438, 2.0], [-1.922, 7.767, 2.0], [1.922, 1.11, 2.0], [0.0, 4.438, 2.0], [3.845, 6.658, 6.625], [7.687, 0.001, 6.625], [5.766, 3.329, 6.633], [-3.844, 6.658, 6.634], [-5.765, 9.986, 6.63], [-1.923, 3.329, 6.633], [-0.002, 6.658, 6.625], [3.843, 0.0, 6.63], [1.922, 3.329, 6.63], [1.922, 5.549, 7.41], [0.001, 8.877, 7.413], [3.845, 2.22, 7.416], [5.765, 5.549, 7.422], [3.843, 8.877, 7.413], [7.688, 2.217, 7.421], [-1.92, 5.549, 7.421], [-3.843, 8.875, 7.421], [-0.001, 2.22, 7.416], [5.654, 5.616, 9.768], [3.843, 8.877, 9.763], [7.687, 2.089, 9.765], [-1.81, 5.615, 9.767], [-3.844, 8.866, 9.774], [-0.01, 2.224, 9.767], [1.922, 5.552, 9.758], [0.0, 8.877, 9.763], [3.852, 2.224, 9.767], [3.806, 4.441, 10.538], [1.922, 7.769, 10.531], [5.749, 1.077, 10.546], [9.626, 1.077, 10.546], [5.744, 7.8, 10.549], [13.451, 1.132, 12.838], [0.039, 4.441, 10.539], [-1.901, 7.8, 10.55], [1.922, 1.112, 10.508], [3.196, 0.334, 13.383], [7.686, 3.432, 10.363], [3.854, 11.061, 12.037], [1.923, 7.766, 12.025], [3.798, 4.446, 12.032], [-2.97, 4.941, 10.368], [5.736, 7.794, 12.041], [12.168, 0.345, 13.382], [6.814, 4.942, 10.369], [5.754, 1.075, 12.037], [1.926, 2.459, 13.487], [-1.892, 7.793, 12.041], [0.046, 4.446, 12.033]], "held_atoms": [0, 1, 2, 3, 4, 5, 6, 7, 8, 9, 10, 11, 12, 13, 14, 15, 16, 17, 18, 19, 20, 21, 22, 23, 24, 25, 26], "kicked_atoms": [63], "direction_of_the_kick": [0, 0, 1], "moves_of_over_0.2_Å_by_the_end_of_the_trial_at_4.324_eV": {"Si 50": [0.08, -0.04, 0.24], "Si 59": [-2.97, 1.11, 3.55], "F 63": [-2.6, 2.11, 3.3], "H 65": [-0.18, -0.12, 0.08], "F 70": [-1.85, 0.88, 1.81], "H 73": [-3.68, -0.72, 4.12], "H 75": [0.02, 0.23, 0.07]}}, "run_times": ["r²SCAN relaxation in VASP (76 atoms): 378 s on 32 vCPUs (AMD EPYC).", "single point in VASP (r²SCAN), 11 runs (72 to 76 atoms): 74 to 355 s each on 32 vCPUs (AMD EPYC, Intel Xeon).", "single points of a free atom or molecule in VASP, in several spin states (r²SCAN), 8 runs (1 to 4 atoms): 45 to 65 s each on 16 vCPUs (AMD EPYC, Intel Xeon).", "a leg of a r²SCAN trajectory in VASP, 19 runs (76 atoms): 407 to 4,821 s each on 32 vCPUs (AMD EPYC, Intel Xeon).", "single points in VASP (r²SCAN, r²SCAN+rVV10, PBEsol, RPBE), 2 runs (75 to 76 atoms): 147 to 250 s each on 32 vCPUs (AMD EPYC, Intel Xeon).", "single points of a free atom or molecule in VASP, in several spin states (r²SCAN, r²SCAN+rVV10, PBEsol, RPBE) (1 atoms): 59 s on 16 vCPUs (AMD EPYC).", "r²SCAN single point in VASP, with Bader's charges by critic2 (76 atoms): 100 s on 32 vCPUs (AMD EPYC).", "single points in VASP (r²SCAN, HSE06), 2 runs (75 to 76 atoms): 948 to 1,669 s each on 32 vCPUs (AMD EPYC, Intel Xeon).", "single points of a free atom or molecule in VASP, in several spin states (r²SCAN, HSE06) (1 atoms): 47 s on 16 vCPUs (AMD EPYC)."]}